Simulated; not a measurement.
{"formula": "NiFe(PO4)2", "space_group": "P2_1/m", "property": "relaxed structure and formation energy", "method": {"name": "r²SCAN+U (U = 2.4 eV on Ni and 2.5 eV on Fe)", "program": "dft", "known_error": "On oxides and halides with a U in our tests, it missed measured formation enthalpies by 0.03 eV per atom and volumes by 1% on average. Its competing phases and elements may have used any of our builds. Put on one zero, their energies agreed within 0.13 meV per atom in nine of ten, but about one magnetic run in fifty ended in another state."}, "notes": ["A learned potential took the relaxation's first steps, and DFT finished it. No distortion of lower symmetry was looked for, except any that an order of spins or orbitals brings, so the crystal may be unstable against one.", "The hull is built from a list of measured and predicted phases of these elements, in the same method. Most of those were relaxed by a learned potential and then loosely by DFT, which in a few left the potential's cell as it was.", "The energies of the metals with a U, and of O₂, F₂ and Cl₂, each have a shift that is fitted to measured formation enthalpies.", "A label such as P1 counts that element's sites, in the structure's order.", "The formation energy is relative to Ni's fitted energy, Fe's fitted energy, black P (measured enthalpies usually start from red P or else from white P, which lies higher) and O₂'s fitted energy.", "Its gap is called direct or indirect in the zone of the magnetic cell, which is twice as large as the crystal's primitive cell and folds its bands.", "In our tests on oxides, the gap in r²SCAN with a U missed measured ones by 0.5 eV on average, and was about as often too wide as too narrow.", "r²SCAN+U can choose the wrong magnetic order, or give one to a crystal that really has none."], "caution": "Some of these results are doubtful; see the notes after them.", "values": {"formation_energy_eV_per_atom": -1.98, "energy_above_hull_meV_per_atom": 81, "band_gap_eV": 0.3, "gap_is_direct": false, "least_direct_gap_eV": 0.33, "density_g_per_cm3": 3.84, "volume_Å3_per_atom": 10.97, "magnetic_order": "antiferromagnetic", "kind_of_order_is_decided_in_this_method": true, "net_moment_μB_per_formula_unit": 0.0, "dimensions_of_bonding": 3, "is_polar": false, "nearest_neighbours_Å": {"P–O": 1.51, "Ni–O": 1.86, "Fe–O": 1.93}, "neighbours": {"Ni": "6 O at 1.86 to 2.19 Å [NiO₆ octahedron, uneven bonds, angles 67 to 115°]", "Fe": "6 O at 1.93 to 2.13 Å [FeO₆ octahedron, uneven bonds, angles 68 to 113°]", "P1 and P2": "4 O at 1.51 to 1.57 Å", "O1 and O3": "1 P at 1.51 to 1.52 Å and 1 Fe at 1.93 to 1.96 Å (P–O–Fe 134 to 139°)", "O2 and O4": "1 P at 1.52 to 1.54 Å and 1 Ni at 1.86 to 1.88 Å (P–O–Ni 130 to 131°)", "O5 and O6": "1 P at 1.56 to 1.57 Å, 1 Fe at 1.99 to 2.13 Å and 1 Ni at 2.00 to 2.19 Å"}, "shortest_distances_of_other_pairs_Å": {"Ni–Fe": 3.72}, "lowest_mixture_of_other_formulas": [{"formula": "FePO4", "space_group": "P-1", "share_of_atoms": 0.5, "formation_energy_eV_per_atom": -2.197, "structure_is_from": "the Materials Project"}, {"formula": "Ni2P2O7", "space_group": "P2_1/c", "share_of_atoms": 0.458, "formation_energy_eV_per_atom": -2.1, "structure_is_from": "the Materials Project"}, {"formula": "O2", "share_of_atoms": 0.042}], "energy_above_that_mixture_meV_per_atom": 81}, "structure": {"cell": {"a": 4.739, "b": 5.736, "c": 9.685, "beta": 90.72}, "sites": [["Ni", "2e", 0.0701, 0.25, 0.221], ["Fe", "2e", 0.439, 0.25, 0.7272], ["P", "2e", 0.6129, 0.25, 0.4026], ["P", "2e", 0.8927, 0.25, 0.9129], ["O", "2e", 0.2061, 0.25, 0.8895], ["O", "2e", 0.2911, 0.25, 0.3815], ["O", "2e", 0.66, 0.25, 0.5577], ["O", "2e", 0.8269, 0.25, 0.0665], ["O", "4f", 0.2399, 0.5406, 0.6688], ["O", "4f", 0.2619, 0.5432, 0.1624]], "relaxed_in": "r²SCAN+U (U = 2.4 eV on Ni and 2.5 eV on Fe)", "before_relaxation": {"source": "a calculated one from the Alexandria database", "space_group": "P2_1/m", "cell": {"a": 4.861, "b": 5.823, "c": 9.898, "beta": 90.28}, "sites": [["Ni", "2e", 0.0637, 0.25, 0.2228], ["Fe", "2e", 0.4425, 0.25, 0.7264], ["P", "2e", 0.6068, 0.25, 0.4033], ["P", "2e", 0.8844, 0.25, 0.9093], ["O", "2e", 0.1926, 0.25, 0.8816], ["O", "2e", 0.2926, 0.25, 0.3841], ["O", "2e", 0.6602, 0.25, 0.5566], ["O", "2e", 0.8262, 0.25, 0.0609], ["O", "4f", 0.2493, 0.5414, 0.6671], ["O", "4f", 0.2677, 0.5435, 0.1628]]}}, "notes_on_the_results": {"notes": ["Through its 6 O, Ni shares an edge with 1 P, and corners with 4 Fe and 4 P. Through its 6 O, Fe shares an edge with 1 P, and corners with 4 Ni and 4 P. Through its 4 O, P1 shares an edge with 1 Ni, and corners with 1 Ni and 3 Fe. Through its 4 O, P2 shares an edge with 1 Fe, and corners with 3 Ni and 1 Fe.", "The FePO₄ in the mixture lies 17 meV per atom below a measured form, which is in space group P3_121 (COD 1518115).", "No other structure of this formula was found to lie lower.", "Occupations of the d shells' natural orbitals, out of 1 for each spin, with U = 2.5 eV on Fe and 2.4 eV on Ni: Ni, majority 1.00 × 3, 0.99, 0.73 and minority 1.00 × 2, 0.99, 0.24, 0.15; Fe, majority 1.00, 0.99 × 4 and minority 0.23, 0.21, 0.10 × 2, 0.08.", "The electrons with a U may settle in several states, and this is the lowest that a search found in this cell."]}, "run_times": {"relaxation_and_ground_state": ["The learned potential PET-OMat, first guess at the structure, which DFT may not use (24 atoms): 15 s on 4 vCPUs (AMD EPYC).", "r²SCAN+U single point, 4 runs (24 atoms): from 19 s (72 k-points, light settings) to 34 s (36 k-points, spin-polarised) on 4 vCPUs (AMD EPYC), summing to 1.8 min.", "r²SCAN+U single point, 36 runs (spin-polarised): from 12 s (24 atoms, 90 k-points, light settings) to 95 s (48 atoms, 192 k-points) on 16 vCPUs (AMD EPYC), summing to 15 min.", "r²SCAN+U search for the lowest filling of the orbitals, 2 runs (spin-polarised, light settings): 70 s (48 atoms, 8 k-points) and 85 s (24 atoms, 12 k-points) on 4 vCPUs (AMD EPYC).", "r²SCAN+U relaxation, 7 runs (spin-polarised): from 37 s (48 atoms, 45 k-points, 6 steps) to 50 s (24 atoms, 72 k-points, 6 steps) on 16 vCPUs (AMD EPYC), summing to 5.2 min.", "r²SCAN+U single point with band energies, 3 runs (48 atoms, 192 k-points, spin-polarised): from 78 s (bands at 9 k-points) to 2.5 min (bands at 95 k-points) on 16 vCPUs (AMD EPYC), summing to 5.4 min.", "Together these used 7.2 vCPU-hours."]}}